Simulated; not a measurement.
{"formula": "La4AsP3", "space_group": "Cmmm", "property": "band gap", "method": {"name": "HSE06, without phonons or spin–orbit coupling, but for the values that name the coupling", "program": "dft", "known_error": "In our tests on 27 semiconductors to which it gave under 1 eV, HSE06 missed the measured gap by 0.2 eV on average."}, "notes": ["The change that spin–orbit coupling makes to the gap is from HSE06 made self-consistent with it.", "In our tests on 16 gaps under 4 eV, HSE06 with the coupling was 0.2 eV narrower than measured on average, and it can be 1 eV narrower in an ionic crystal."], "caution": "Some of these results are doubtful; see the notes after them.", "structure": {"cell": {"a": 8.602, "b": 12.162, "c": 4.3}, "sites": [["La", "4g", 0.2466, 0, 0], ["La", "4j", 0, 0.2483, 0.5], ["As", "2c", 0.5, 0, 0.5], ["P", "2d", 0, 0, 0.5], ["P", "4e", 0.25, 0.25, 0]], "relaxed_in": "r²SCAN+rVV10", "starting_structure": "a calculated one from the Alexandria database"}, "values": {"band_gap_eV": 0.07, "gap_type": "direct", "valence_top_at": "Γ", "conduction_bottom_at": "Γ", "least_direct_gap_eV": 0.07, "band_gap_with_spin_orbit_eV": 0.0}, "ground_state": {"method": "r²SCAN+rVV10", "program": "dft", "energy_above_hull_meV_per_atom": 3, "band_gap_eV": 0.0, "magnetic_order": "none"}, "notes_on_the_results": {"notes": ["With the coupling, the bands touch or nearly do, so any gap is under 0.05 eV.", "The real crystal may still have a narrow gap.", "The remaining notes are on the crystal's structure and ground state.", "The ground state's bands, in r²SCAN+rVV10, touch or overlap only slightly, and that functional can close a real gap."]}, "run_times": {"this_property": ["HSE06 single point with band energies, 7 runs (8 atoms): from 13 s (45 k-points, bands at 4 k-points) to 27 s (105 k-points, bands at 5 k-points) on 16 vCPUs (AMD EPYC), summing to 2.3 min.", "r²SCAN+SOC single point with band energies (8 atoms, 120 k-points, with a search for the band edges over many further k-points): 18 s on 16 vCPUs (AMD EPYC).", "HSE06+SOC single point with band energies (8 atoms, 45 k-points, bands at 1 k-point): 87 s on 16 vCPUs (AMD EPYC).", "r²SCAN single point, 2 runs (8 atoms): 9 s (54 k-points) and 17 s (384 k-points) on 4 vCPUs (AMD EPYC).", "r²SCAN single point with band energies (8 atoms, 224 k-points, bands at 168 k-points): 10 s on 16 vCPUs (AMD EPYC).", "r²SCAN single point with band energies (8 atoms, 224 k-points, bands at 8 k-points): 14 s on 4 vCPUs (AMD EPYC).", "Together these used 70 vCPU-minutes."]}}